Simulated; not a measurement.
{"formula": "Mn13Fe3", "space_group": "Amm2", "property": "magnetic ground state among collinear orders", "method": {"name": "r²SCAN", "program": "dft", "known_error": "On metals of V to Ni other than oxides and halides in our tests, it told rightly whether a magnet has a net moment or is an antiferromagnet in 82 of 96, made strong magnets' net moments 14% too large on average, and gave moments to 13 of 22 that have no magnetic order. Its competing phases and elements may have used any of our builds. Put on one zero, their energies agreed within 0.13 meV per atom in nine of ten, but about one magnetic run in fifty ended in another state."}, "notes": ["The moments are spins alone, and a site's is that within a sphere whose radius is about 0.4 of its atom's shortest bond.", "A label such as Mn1 counts that element's sites, in the structure's order.", "Moments that are too large can reverse the polarisation's sign, as they do in iron.", "r²SCAN puts the magnetic metals Cr, Fe and Co too low in energy beside many of their compounds, so one that has been made can seem unstable, most of all where that element is among its competing phases.", "In our tests r²SCAN made most magnetic metals' net moments too large, a few by over half. A weak moment can be several times too large, and even a large one may not be real.", "r²SCAN's large moments on Mn made several metals' volumes over 5% too large in our tests."], "caution": "Some of these results are doubtful; see the notes after them.", "structure": {"cell": {"a": 6.31, "b": 8.389, "c": 8.334}, "sites": [["Mn", "2a", 0, 0, 0], ["Mn", "2a", 0, 0, 0.4858], ["Mn", "2b", 0.5, 0, 0.0021], ["Mn", "4c", 0.2541, 0, 0.7396], ["Mn", "4d", 0, 0.2577, 0.7429], ["Mn", "4e", 0.5, 0.2567, 0.7435], ["Mn", "8f", 0.2531, 0.2503, 0.9942], ["Fe", "2b", 0.5, 0, 0.4738], ["Fe", "4c", 0.2548, 0, 0.2501]], "relaxed_in": "r²SCAN", "starting_structure": "a calculated one from the Alexandria database"}, "values": {"magnetic_order": "ferrimagnetic", "kind_of_order_is_decided_in_this_method": false, "net_moment_μB_per_formula_unit": 9.55, "magnetisation_T": 0.5, "site_moments_μB": {"Mn1": 3.65, "Mn2": 3.52, "Mn3": 3.54, "Mn4": -3.74, "Mn5": 3.58, "Mn6": 3.5, "Mn7": -3.72, "Fe1": 2.76, "Fe2": 2.23}, "spin_polarisation_at_fermi_level_percent": -18, "list_of_orders": [{"order": "spins opposed in all of the Fe1–Fe2 pairs at 2.51 Å, none of the Fe2–Mn5 pairs at 2.54 Å, none of the Fe1–Mn7 pairs at 2.55 Å and none of the Fe2–Mn1 pairs at 2.63 Å", "energy_meV_per_magnetic_atom": -254}, {"order": "the ground state's order (spins opposed in none of the Fe1–Fe2 pairs at 2.51 Å, none of the Fe2–Mn5 pairs at 2.54 Å and all of the Fe1–Mn7 pairs at 2.55 Å)", "energy_meV_per_magnetic_atom": -249}, {"order": "spins opposed in all of the Fe1–Fe2 pairs at 2.51 Å, none of the Fe2–Mn5 pairs at 2.54 Å, none of the Fe1–Mn7 pairs at 2.55 Å and all of the Fe2–Mn1 pairs at 2.63 Å (1.2 to 2.3 μB on Fe)", "energy_meV_per_magnetic_atom": -212}, {"order": "parallel spins", "energy_meV_per_magnetic_atom": 0}, {"order": "Fe opposed to Mn (spins opposed in none of the Fe1–Fe2 pairs at 2.51 Å, all of the Fe2–Mn5 pairs at 2.54 Å and all of the Fe1–Mn7 pairs at 2.55 Å)", "energy_meV_per_magnetic_atom": 31}]}, "ground_state": {"method": "r²SCAN", "program": "dft", "energy_above_hull_meV_per_atom": 45}, "notes_on_the_results": {"notes": ["By their coarse meshes of k-points, the list's energies can be several meV off.", "The polarisation is averaged over about 0.1 eV, and is negative since it favours the minority spin.", "The crystal's relaxation moved far from the starting structure.", "The magnetic order is undecided, since the lowest states are too close to rank with confidence. One of them has a net moment of 5.8 μB per formula unit, and the values are for another. Spins are parallel out to 2.58 Å, and opposed in all of the Mn6–Mn7 pairs at 2.60 Å and in all of the Fe1–Mn7 pairs at 2.62 Å.", "This is the lowest state found from 93 collinear starts. The list's distances and energies, per Mn or Fe atom, are from rougher runs with fewer k-points, on one structure close to the final one. With the two compared states relaxed and with the full k-points, this state lies 66 meV per Mn or Fe atom below the state that parallel spins led to. The order that is lowest in the list ends 0.3 meV per Mn or Fe atom above this one. Some spins of a parallel start turned over by themselves, so there is no relaxed parallel state to compare with. The list leaves out further states, from −176 up."]}}